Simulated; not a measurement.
{"formula": "Ti3MoIr", "space_group": "Cmcm", "property": "Mössbauer parameters", "of": {"nucleus": "193Ir"}, "method": {"name": "r²SCAN", "program": "dft", "known_error": "These runs use the DFT code's usual PAW data, as the ground state did."}, "notes": ["The hyperfine field rests on the calculated magnetic order, leaves out its orbital and dipolar parts, which can be as large, and isn't given as a value. It has hardly been tested at this nucleus, and may be several times off.", "Spin–orbit coupling is left out, which can move the gradients at and beside Ir. In our tests it moved some heavy elements' by next to nothing, and Bi's in Bi₂Se₃ by over half.", "The gradients are those of the magnetic state, whose order, uneven filling of the orbitals or slight distortion can give a site a gradient or an asymmetry that the structure's symmetry forbids.", "The remaining notes are on the crystal's structure and ground state.", "r²SCAN can give a metal moments that are too large, or that the real one lacks, and can choose the wrong order."], "values": {"sites": {"Ir": {"isomer_shift_mm_per_s": 1.73, "quadrupole_splitting_mm_per_s": 0.42, "Vzz_1e21_V_per_m2": 2.71, "asymmetry": 0.29, "Vzz_axis": "along b", "contact_hyperfine_field_T": null}}}, "structure": {"cell": {"a": 4.439, "b": 15.83, "c": 4.44}, "sites": [["Ti", "4c", 0, 0.0589, 0.25], ["Ti", "4c", 0, 0.2499, 0.25], ["Ti", "4c", 0, 0.4406, 0.25], ["Mo", "4c", 0, 0.8499, 0.25], ["Ir", "4c", 0, 0.6501, 0.25]], "relaxed_in": "r²SCAN", "starting_structure": "a calculated one from the Alexandria database"}, "ground_state": {"method": "r²SCAN", "program": "dft", "energy_above_hull_meV_per_atom": 0, "magnetic_order": "antiferromagnetic"}, "notes_on_the_results": {"notes": ["The parameters are for atoms at rest. Velocities are for the γ ray of 73 keV. The splitting has the sign of eQVzz, for the ground level's tabulated quadrupole moment Q of +751 mb (Stone, IAEA, INDC(NDS)-0833, 2021).", "At Ir, a coarser mesh of k-points changes the quadrupole splitting by 0.02 mm/s.", "At Ir the calculation gives a contact hyperfine field of size 12.3 T.", "By Löwdin's projections in the DFT code, Ir's d orbitals hold 7.93 electrons, and dxy + dx²−y² − (dxz + dyz)/2 − dz² is −0.03, with z along the axis of Vzz. These counts move charge from anions to cations, so they compare only between sites with like neighbours, and to about 0.03 electron. A positive imbalance makes Vzz more positive, but uneven p orbitals, which aren't counted, often outweigh it.", "The isomer shift is against Ir metal, from the density at the nucleus by a straight line that is fitted to the measured shifts of 7 sites. So few sites make the known error itself unsure, and five of them are complex ions, which we calculated in salts of our own choice."]}, "run_times": {"this_property": ["r²SCAN single point with electric field gradients (20 atoms, 594 k-points, spin-polarised): 2.6 min on 16 vCPUs (Intel Xeon).", "r²SCAN single point with electric field gradients on a coarser k-mesh as a check (20 atoms, 324 k-points, spin-polarised): 88 s on 16 vCPUs (Intel Xeon).", "r²SCAN single point (20 atoms, 288 k-points, spin-polarised): 83 s on 16 vCPUs (AMD EPYC).", "Together these used 87 vCPU-minutes."]}}